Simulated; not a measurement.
{"formula": "Ca2CeS4", "space_group": "Pbam", "property": "relaxed structure and formation energy", "method": {"name": "r²SCAN", "program": "dft", "known_error": "On compounds other than oxides and halides in our tests, it missed measured formation enthalpies by 0.06 eV per atom and volumes by 1.6% on average. Its competing phases and elements may have used any of our builds. Put on one zero, their energies agreed within 0.13 meV per atom in nine of ten, but about one magnetic run in fifty ended in another state."}, "notes": ["A learned potential took the relaxation's first steps, and DFT finished it. No distortion of lower symmetry was looked for, except any that an order of spins or orbitals brings, so the crystal may be unstable against one.", "The hull is built from a list of measured and predicted phases of these elements, in the same method. Most of those were relaxed by a learned potential and then loosely by DFT, which in a few left the potential's cell as it was.", "A label such as S1 counts that element's sites, in the structure's order.", "The formation energy is relative to fcc Ca, fcc Ce and orthorhombic S₈.", "Our list of phases has no other structure of this formula, so none was compared.", "r²SCAN leaves the 4f electron of trivalent Ce at the Fermi level, which can make an insulator a metal. A partly filled 4f shell has several states in r²SCAN, and a calculation can end in one that is up to 0.1 eV per atom above the lowest.", "The gap in r²SCAN is typically 20 to 30% too narrow, by our tests."], "caution": "Some of these results are doubtful; see the notes after them.", "structure": {"cell": {"a": 7.05, "b": 11.879, "c": 4.114}, "sites": [["Ca", "4g", 0.0847, 0.3159, 0], ["Ce", "2b", 0, 0, 0.5], ["S", "4g", 0.2476, 0.043, 0], ["S", "4h", 0.1371, 0.7892, 0.5]], "relaxed_in": "r²SCAN", "before_relaxation": {"source": "a calculated one from the Alexandria database", "space_group": "Pbam", "cell": {"a": 7.059, "b": 11.897, "c": 4.132}, "sites": [["Ca", "4g", 0.0849, 0.3157, 0], ["Ce", "2b", 0, 0, 0.5], ["S", "4g", 0.2468, 0.0426, 0], ["S", "4h", 0.1374, 0.7887, 0.5]]}}, "values": {"formation_energy_eV_per_atom": -2.225, "energy_above_hull_meV_per_atom": 66, "cohesive_energy_eV_per_atom": 5.08, "band_gap_eV": 1.3, "gap_is_direct": true, "least_direct_gap_eV": 1.3, "density_g_per_cm3": 3.36, "volume_Å3_per_atom": 24.61, "magnetic_order": "none", "dimensions_of_bonding": 3, "is_polar": false, "nearest_neighbours_Å": {"Ce–S": 2.68, "Ca–S": 2.86}, "neighbours": {"Ca": "7 S (6 at 2.86 to 2.95 and 1 at 3.44 Å)", "Ce": "6 S (2 at 2.68 and 4 at 2.75 Å) [CeS₆ octahedron, angles 83 to 97°]", "S1": "2 Ce at 2.75 Å and 3 Ca (1 at 2.91, 1 at 2.95 and 1 at 3.44 Å)", "S2": "1 Ce at 2.68 Å and 4 Ca (2 at 2.86 and 2 at 2.87 Å)"}, "shortest_distances_of_other_pairs_Å": {"Ca–Ca": 3.86}, "lowest_mixture_of_other_formulas": [{"formula": "CaS", "space_group": "Fm-3m", "share_of_atoms": 0.571, "formation_energy_eV_per_atom": -2.461, "structure_is_from": "the Materials Project"}, {"formula": "Ce3S5", "space_group": "Pnma", "share_of_atoms": 0.286, "formation_energy_eV_per_atom": -2.314, "structure_is_by_analogy": true}, {"formula": "CeS3", "space_group": "P2_1/m", "share_of_atoms": 0.143, "formation_energy_eV_per_atom": -1.567, "structure_is_by_analogy": true}], "energy_above_that_mixture_meV_per_atom": 66}, "notes_on_the_results": {"notes": ["Through its 7 S, Ca shares faces with 2 Ca, edges with 3 Ca and 4 Ce, and corners with 6 Ca and 2 Ce. Through its 6 S, Ce shares edges with 8 Ca and 2 Ce, and corners with 4 Ca.", "No moments survive from a start with parallel spins.", "The band gap is direct, at a point near k = (0.12, 0.24, 0). The conduction bands are as low at the zone-boundary point k = (0.5, 0.5, 0), to within 0.01 eV. Here k is in the reciprocal axes of the conventional cell.", "Its Ce comes out tetravalent, with no moment, which is doubtful in a compound without N, O, F or Cl: in our tests Ce was trivalent in all 30 such compounds that had a gap and a measured structure, though most of their formulas ask for that. So the real crystal, if it exists, may have moments on Ce, and then a narrower gap or none, whatever the method's usual error."]}, "run_times": {"relaxation_and_ground_state": ["The learned potential PET-MAD, first guess at the structure, which DFT may not use (14 atoms): 13 s on 4 vCPUs (AMD EPYC).", "r²SCAN single point, 2 runs (14 atoms): 13 s (24 k-points, spin-polarised) and 31 s (112 k-points) on 4 vCPUs.", "r²SCAN relaxation (14 atoms, 24 k-points, 5 steps): 21 s on 4 vCPUs (AMD EPYC).", "r²SCAN single point with band energies (14 atoms, 24 k-points, bands at 67 k-points): 11 s on 16 vCPUs (Intel Xeon).", "r²SCAN single point with band energies, 2 runs (14 atoms, 24 k-points): 41 s (bands at 26 k-points) and 52 s (bands at 31 k-points) on 4 vCPUs (Intel Xeon).", "Together these used 14 vCPU-minutes."]}}